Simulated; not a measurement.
{"formula": "GeSi", "space_group": "F-43m", "property": "Bader charges", "method": {"name": "r²SCAN, with Bader's analysis of the density", "program": "our DFT code", "known_error": "In our tests on over 100 crystals, our DFT code's and VASP's mean charges of an element differed by 0.01 e in the median, and by about 0.3 e at most, in perchlorates, where our DFT code's match a calculation with all the electrons."}, "notes": ["A Bader charge is not an oxidation state: in a salt it's usually smaller, and in an alloy it also counts how the atoms share the space.", "Our own script averages the atoms' charges, and gives any maximum of the density on a bond between two like atoms of a non-metal or metalloid to those atoms."], "structure": {"cell": {"a": 5.545}, "sites": [["Ge", "4a", 0, 0, 0], ["Si", "4c", 0.25, 0.25, 0.25]], "relaxed_in": "r²SCAN", "starting_structure": "a calculated one from the Materials Project"}, "values": {"mean_charges_e": {"Ge": -0.35, "Si": 0.35}, "mean_basin_volumes_Å3": {"Ge": 23.4, "Si": 19.2}}, "ground_state": {"method": "r²SCAN", "program": "our DFT code", "energy_above_hull_meV_per_atom": 13, "magnetic_order": "none"}, "notes_on_the_results": {"notes": ["The remaining notes are on the crystal's structure and ground state.", "At its size, the gap in r²SCAN is typically 20 to 40% too narrow, by our tests, and can be under half the real one."]}, "run_times": {"this_property": ["Our DFT code, r²SCAN single point with Bader charges (2 atoms, 1,024 k-points): 2 s on 4 vCPUs (AMD EPYC)."]}}